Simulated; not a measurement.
{"formula": "In3GaP4", "space_group": "P-43m", "property": "refractive index and optical absorption", "method": {"name": "r²SCAN by independent particles, moved to HSE06's gap, without excitons, local fields, phonons or spin–orbit coupling", "program": "dft", "known_error": "In our tests on 54 crystals with direct gaps over 1.2 eV, it missed the refractive index measured below the gap by 3% on average, while Abbe numbers were about a quarter too high, and absorption near the edge was often only half the measured."}, "notes": ["The onsets share the error of HSE06's gap. In our tests on 150 semiconductors to which it gave 1 to 4 eV, HSE06 missed the measured gap by 0.3 eV on average, and was up to about 1 eV too narrow in ionic ones.", "The remaining notes are on the crystal's structure and ground state.", "The gap in r²SCAN is typically 20 to 30% too narrow, by our tests."], "caution": "Some of these results are doubtful; see the notes after them.", "values": {"refractive_index_at_long_wavelengths": 3.03, "electronic_permittivity": 9.15, "refractive_index_at_589_nm": 3.43, "abbe_number": null, "onset_of_direct_absorption_at_1_per_μm_eV": 1.62, "onset_above_band_gap_eV": 0.04, "onset_of_direct_absorption_at_10_per_μm_eV": 2.71, "direct_absorption_at_589_nm_per_μm": 4.1, "efficiency_of_an_ideal_solar_cell_0.5_μm_thick_by_direct_absorption_percent": 28.6}, "structure": {"cell": {"a": 5.793}, "sites": [["In", "3c", 0, 0.5, 0.5], ["Ga", "1a", 0, 0, 0], ["P", "4e", 0.2388, 0.2388, 0.2388]], "relaxed_in": "r²SCAN", "starting_structure": "a calculated one from the Alexandria database"}, "ground_state": {"method": "r²SCAN", "program": "dft", "energy_above_hull_meV_per_atom": 19, "magnetic_order": "none"}, "notes_on_the_results": {"notes": ["Every transition is moved up by 0.36 eV, which makes the least direct gap 1.57 eV, as in HSE06. That is also its band gap.", "The transition across r²SCAN's least direct gap, at Γ, is allowed: its Kane energy 2|p|²/m is 13 eV, as a mean over polarisations. That is summed over the 3 transitions within about 0.03 eV of the lowest.", "Up to 9 eV, the mean ε₂, smoothed, has a peak of 24 at 4.9 eV.", "Light of 589 nm lies above the direct gap, so the index there is the real part of a complex one, which we haven't tested and which can change fast with the wavelength. The index rises by 0.2682 from 656 to 486 nm, for an Abbe number of 9.1, which doesn't count, since the crystal absorbs at or near those wavelengths.", "Sunlight (AM1.5G) offers 26.4 mA/cm² above the band gap of 1.57 eV, of which a film 500 nm thick on a mirror, with no reflection at its front, absorbs 24.4. With only the radiative loss of a perfect absorber with that gap, a film's efficiency would be 28.6%."]}, "run_times": {"this_property": ["HSE06 single point with band energies (8 atoms, 5×5×5 k-mesh, bands at 2 k-points): 89 s on 16 vCPUs (Intel Xeon).", "r²SCAN single point with independent-particle optics, 2 runs (8 atoms, 5×5×5 k-mesh): 4 s (1 k-point for the optics, 13 empty bands) and 32 s (37 empty bands) on 4 vCPUs (AMD EPYC).", "Together these used 26 vCPU-minutes."]}}